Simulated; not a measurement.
{"formula": "TlCo(SO4)2", "space_group": "C2/m", "property": "electric field gradients and quadrupole couplings", "method": {"name": "r²SCAN+U (U = 2.3 eV on Co)", "program": "dft", "known_error": "In our tests on 74 crystals, none a known magnet or with a U, 83 quadrupole couplings lay typically 10% from the measured ones, but small ones can be far off, and in four salts with nearly degenerate d orbitals Fe's Mössbauer splittings were mostly 1.6 to 3 times too large."}, "notes": ["The gradients are for atoms at rest. Vzz is the tensor's principal value of largest size. A coupling is the size of eQVzz/h, for the isotope's tabulated quadrupole moment Q (Stone, IAEA, INDC(NDS)-0833, 2021). A site's number counts its element's sites in the structure's order.", "Spin–orbit coupling is left out, which can move the gradients at and beside Tl. In our tests it moved some heavy elements' by next to nothing, and Bi's in Bi₂Se₃ by over half.", "We haven't compared a gradient at Tl with measurement, so the known error doesn't cover it.", "The gradients are those of the magnetic state, whose order, uneven filling of the orbitals or slight distortion can give a site a gradient or an asymmetry that the structure's symmetry forbids. Where it makes a site's atoms differ, the largest is given. An NQR line leaves out the hyperfine field of that order, which would split it.", "The remaining notes are on the crystal's structure and ground state.", "In our tests on oxides, the gap in r²SCAN with a U missed measured ones by 0.5 eV on average, and was about as often too wide as too narrow.", "r²SCAN+U can choose the wrong magnetic order, or give one to a crystal that really has none."], "caution": "Some of these results are doubtful; see the notes after them.", "structure": {"cell": {"a": 8.111, "b": 5.189, "c": 8.137, "beta": 96.26}, "sites": [["Tl", "2a", 0, 0, 0], ["Co", "2c", 0, 0, 0.5], ["S", "4i", 0.3758, 0, 0.6886], ["O", "4i", 0.2436, 0, 0.549], ["O", "4i", 0.3174, 0, 0.8508], ["O", "8j", 0.0173, 0.2678, 0.3273]], "relaxed_in": "r²SCAN+U (U = 2.3 eV on Co)", "starting_structure": "a calculated one from the Alexandria database"}, "values": {"sites": {"Tl": {"Vzz_1e21_V_per_m2": -6.09, "asymmetry": 0.59}, "Co": {"Vzz_1e21_V_per_m2": -17.4, "asymmetry": 0.87, "Vzz_axis": "at 55° to its shortest bond (to O)", "isotope": "59Co", "quadrupole_coupling_size_MHz": 177, "highest_NQR_line_MHz": 34.9}, "S": {"Vzz_1e21_V_per_m2": -2.58, "asymmetry": 0.08, "isotope": "33S", "quadrupole_coupling_size_MHz": 4.33, "highest_NQR_line_MHz": 2.17}, "O1": {"Vzz_1e21_V_per_m2": 14.2, "asymmetry": 0.09, "isotope": "17O", "quadrupole_coupling_size_MHz": 8.81, "highest_NQR_line_MHz": 2.64}, "O2": {"Vzz_1e21_V_per_m2": 12.6, "asymmetry": 0.02, "isotope": "17O", "quadrupole_coupling_size_MHz": 7.8, "highest_NQR_line_MHz": 2.34}, "O3": {"Vzz_1e21_V_per_m2": 13.9, "asymmetry": 0.2, "isotope": "17O", "quadrupole_coupling_size_MHz": 8.61, "highest_NQR_line_MHz": 2.56}}}, "ground_state": {"method": "r²SCAN+U", "program": "dft", "energy_above_hull_meV_per_atom": 39, "magnetic_order": "antiferromagnetic", "kind_of_order_is_decided_in_this_method": false}, "notes_on_the_results": {"notes": ["By Löwdin's projections, Co's d orbitals hold 6.82 electrons, and dxy + dx²−y² − (dxz + dyz)/2 − dz² is −0.57, with z along the axis of Vzz. These counts move charge from anions to cations, so they compare only between sites with like neighbours, and to about 0.03 electron. A positive imbalance makes Vzz more positive, but uneven p orbitals, which aren't counted, often outweigh it.", "Where the asymmetry is near 1, Vzz's sign and axis say little.", "The remaining notes are on the crystal's structure and ground state.", "In its magnetic order, a distortion shifts atoms by up to 0.01 Å, which is averaged out in the structure that is given.", "The electrons with a U may settle in several states, and this is the lowest that a search found in this cell."]}, "run_times": {"this_property": ["r²SCAN+U single point with electric field gradients (24 atoms, 128 k-points, spin-polarised): 2.0 min on 16 vCPUs (Intel Xeon).", "r²SCAN+U single point (24 atoms, 128 k-points, spin-polarised): 1.8 min on 16 vCPUs (Intel Xeon).", "Together these used 60 vCPU-minutes."]}}